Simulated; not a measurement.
{"material": "Cd on InP(001)", "family": "semiconductors under one contact", "design": {"semiconductor": "InP", "face": "(001)", "contact": "Cd"}, "name": "Cd on InP(001)", "semiconductor": "InP", "semiconductor_face": "(001)", "contact": "Cd", "contact_structure": "hcp", "contact_space_group": "P6_3/mmc", "spin": "none, so any magnetic order is left out", "terminating_element": null, "segregated_element": null, "method": "Periodic cells of alternating semiconductor and contact, each with two interfaces and its own orientation of the contact, which takes the strain. The learned potential PET-MAD chose each cell's endings and arrangement. Our DFT code then relaxed all but the semiconductor's middle in r²SCAN (PAW, 480 eV). A barrier joins r²SCAN's Fermi level to the bulk's HSE06 band edges through the electrostatic potential in that middle, with spin–orbit coupling in the valence edge. It and the interface energy are means of the cell's two interfaces. The interface energy is against the bulk semiconductor and the strained contact, whose strain energy is the learned potential's, at the chemical potentials given, which are in the middle of any range that is left free, and against the pure element for any added atoms. That with no reservoir has each cell at the potentials that favour it least, of those that the two crystals allow. A relaxation has settled once its forces are under 0.12 eV/Å and the next step promises under 0.03 eV, or once they are under 0.35 eV/Å and two steps have gained under 0.03 eV.", "check_against_measurements": {"summary": "The calculated electron barriers were compared with 84 published values, for cleanly laid metals and a few silicides on 16 semiconductors, and their difference between two semiconductors under one contact was 0.42 eV off (root mean square), or 0.38 eV without two partly finished cases. Diamond, SiC, GaN and ZnO were then set aside, as their barriers had been 0.6 to 1.2 eV off in separate checks of changing the contact, and on the other eleven it was 0.30 eV off, against 0.58 eV for predicting none, with barriers that were 0.16 eV too low on average, and nearly 0.4 eV on ZnS, ZnTe and CdTe. The difference between two contacts on one III–V crystal was worse than predicting none, and so was that between two nitrides or other such compounds on Si or Ge. On Ge, counting a later comparison, six of the seven contacts that were calculated under 0.35 eV measure 0.49 to 0.60. The ordered alloys, InAs, GaSb, AlSb, AlP, BP, BAs, BeTe, CdSe, the polar faces of CdS, compound contacts on any of these but Si and Ge, hole barriers, interface energies and the effect of changing the face are unchecked.", "properties": {"electron barrier": {"bar": "missed, with an error in a change of 0.42 eV, against a bar of 0.40 and 1.50 for predicting no change, once two partly finished cases are counted", "least_change_taken_as_resolved": "0.45 eV"}}, "failed": {"a barrier's change between two contacts on one III–V crystal": "an error in a change of 0.22 eV, against a bar of 0.40 and 0.17 for predicting no change", "a barrier's change between two nitrides or other such compounds on Si or Ge": "an error in a change of 0.36 eV, against a bar of 0.40 and 0.26 for predicting no change"}}, "notes": ["every interface is clean and at 0 K; the search lets the outer 3 to 4 Å of each crystal mix, which for a reactive metal can take up most or all of the contact, as that may be only 11 Å thick", "the search is short and can miss the lowest arrangement, and the barriers have no image lowering or band bending", "the k-mesh is shifted to leave out the zone's centre, so states at a band's very edge aren't sampled; a negative barrier means that the Fermi level lies in the band, and its size is rough", "VASP supplied the band edges' small steps from the k-mesh to the true extrema, and the spin–orbit shift"], "caution": "Some of these results are doubtful; see the notes after them.", "electron_barrier_eV": 0.7, "hole_barrier_eV": 0.63, "hse06_band_gap_eV": 1.34, "interface_energy_J_per_m2": 0.43, "interface_energy_with_no_reservoir_J_per_m2": 0.59, "values_are": "means over the cells", "cells_without_a_result": 0, "barrier_standard_error_eV": 0.07, "barrier_standard_error_is": "from the 0.14 eV by which such a contact's cells usually scatter", "chemical_potentials_against_the_elements_eV": {"In": -0.38, "P": -0.38, "Cd": 0.0}, "cells": [{"contact_face": "(10-10)", "contact_strains_percent": [2.2, -0.4], "area_angstrom2": 69.7, "formula": "Cd40In32P36", "electron_barrier_eV": 0.79, "hole_barrier_eV": 0.55, "interface_energy_J_per_m2": 0.41, "k_mesh": [4, 4, 1], "largest_force_eV_per_angstrom": 0.042, "relaxation_settled": true, "thickest_mixed_layer_angstrom": 0.0, "contact_atoms": 40, "contact_atoms_over_3.6_angstrom_from_the_semiconductors": 24, "structure_from_the_learned_potential": {"lattice_angstrom": [[8.349, 0.0, 0.0], [0.0, 8.349, 0.0], [0.684, 0.677, 38.532]], "species": ["Cd", "Cd", "Cd", "Cd", "Cd", "Cd", "Cd", "Cd", "Cd", "Cd", "Cd", "Cd", "P", "P", "P", "P", "In", "In", "In", "In", "P", "P", "P", "P", "In", "In", "In", "In", "P", "P", "P", "P", "In", "In", "In", "In", "P", "P", "P", "P", "In", "In", "In", "In", "P", "P", "P", "P", "In", "In", "In", "In", "P", "P", "P", "P", "In", "In", "In", "In", "P", "P", "P", "P", "In", "In", "In", "In", "P", "P", "P", "P", "In", "In", "In", "In", "P", "P", "P", "P", "Cd", "Cd", "Cd", "Cd", "Cd", "Cd", "Cd", "Cd", "Cd", "Cd", "Cd", "Cd", "Cd", "Cd", "Cd", "Cd", "Cd", "Cd", "Cd", "Cd", "Cd", "Cd", "Cd", "Cd", "Cd", "Cd", "Cd", "Cd"], "cartesian_positions_angstrom": [[3.6, 2.196, -15.435], [7.774, 6.371, -15.434], [1.963, 4.729, -15.386], [6.138, 0.554, -15.387], [6.379, 3.595, -15.402], [2.204, 7.77, -15.402], [0.564, 1.964, -15.329], [4.737, 6.138, -15.329], [0.003, 8.336, -13.222], [4.178, 4.162, -13.222], [4.182, -0.004, -13.205], [8.356, 4.171, -13.205], [4.176, 2.085, -11.816], [8.352, 2.076, -11.815], [8.35, 6.26, -11.818], [4.178, 6.251, -11.816], [6.263, 2.086, -10.341], [2.088, 6.259, -10.345], [2.09, 2.083, -10.341], [6.265, 6.26, -10.342], [2.089, 4.17, -8.859], [6.262, 8.347, -8.855], [6.266, 4.174, -8.854], [2.093, 8.345, -8.854], [4.176, 4.172, -7.387], [4.177, 8.35, -7.383], [0.002, 4.172, -7.386], [0.001, 8.349, -7.388], [4.176, 6.258, -5.9], [4.174, 2.086, -5.897], [-0.0, 6.259, -5.901], [0.001, 2.084, -5.898], [6.262, 2.087, -4.428], [6.262, 6.262, -4.428], [2.087, 2.087, -4.428], [2.087, 6.262, -4.428], [6.262, 4.174, -2.952], [6.262, 0.0, -2.952], [2.087, 4.174, -2.952], [2.087, 0.0, -2.952], [0.0, 8.349, -1.476], [0.0, 4.174, -1.476], [4.174, 8.349, -1.476], [4.174, 4.174, -1.476], [0.0, 2.087, 0.0], [0.0, 6.262, 0.0], [4.174, 2.087, 0.0], [4.174, 6.262, 0.0], [2.087, 6.262, 1.476], [2.087, 2.087, 1.476], [6.262, 6.262, 1.476], [6.262, 2.087, 1.476], [2.087, 0.0, 2.952], [2.087, 4.174, 2.952], [6.262, 0.0, 2.952], [6.262, 4.174, 2.952], [4.174, 4.174, 4.428], [4.174, 8.349, 4.428], [0.0, 4.174, 4.428], [0.0, 0.0, 4.428], [4.175, 6.261, 5.9], [4.174, 2.086, 5.897], [0.001, 6.261, 5.896], [0.002, 2.087, 5.898], [6.261, 2.087, 7.382], [6.264, 6.262, 7.384], [2.088, 2.087, 7.385], [2.085, 6.262, 7.383], [2.089, 4.174, 8.854], [6.26, 8.349, 8.852], [6.261, 4.171, 8.85], [2.09, 8.346, 8.852], [4.176, 4.175, 10.338], [8.35, 8.349, 10.336], [8.346, 4.176, 10.339], [4.173, 0.002, 10.341], [8.357, 2.087, 11.814], [4.182, 6.261, 11.815], [4.174, 2.089, 11.815], [8.348, 6.264, 11.814], [6.262, 2.057, 13.205], [2.087, 6.232, 13.206], [6.273, 6.248, 13.219], [2.098, 2.074, 13.22], [8.456, 1.493, 15.325], [4.282, 5.666, 15.324], [6.838, 4.052, 15.399], [2.662, 8.226, 15.4], [5.697, 0.087, 15.374], [1.524, 4.262, 15.375], [4.076, 2.636, 15.428], [8.249, 6.811, 15.429], [3.116, 6.333, 17.961], [1.08, 0.094, 17.975], [5.254, 4.268, 17.974], [7.29, 2.159, 17.961], [4.234, 1.039, 17.967], [2.17, 3.143, 18.03], [6.345, 7.317, 18.03], [0.06, 5.214, 17.968], [1.717, 6.874, 20.564], [-0.4, 0.576, 20.492], [3.774, 4.751, 20.493], [5.891, 2.7, 20.564], [2.651, 1.668, 20.55], [0.596, 3.816, 20.569], [4.771, -0.359, 20.568], [6.826, 5.843, 20.551]]}, "structure_relaxed_in_r2scan": {"lattice_angstrom": [[8.349, 0.0, 0.0], [0.0, 8.349, 0.0], [1.508, 1.499, 38.577]], "species": ["Cd", "Cd", "Cd", "Cd", "Cd", "Cd", "Cd", "Cd", "Cd", "Cd", "Cd", "Cd", "P", "P", "P", "P", "In", "In", "In", "In", "P", "P", "P", "P", "In", "In", "In", "In", "P", "P", "P", "P", "In", "In", "In", "In", "P", "P", "P", "P", "In", "In", "In", "In", "P", "P", "P", "P", "In", "In", "In", "In", "P", "P", "P", "P", "In", "In", "In", "In", "P", "P", "P", "P", "In", "In", "In", "In", "P", "P", "P", "P", "In", "In", "In", "In", "P", "P", "P", "P", "Cd", "Cd", "Cd", "Cd", "Cd", "Cd", "Cd", "Cd", "Cd", "Cd", "Cd", "Cd", "Cd", "Cd", "Cd", "Cd", "Cd", "Cd", "Cd", "Cd", "Cd", "Cd", "Cd", "Cd", "Cd", "Cd", "Cd", "Cd"], "cartesian_positions_angstrom": [[3.535, 2.179, -15.29], [7.71, 6.353, -15.29], [1.953, 4.728, -15.456], [6.128, 0.553, -15.456], [6.376, 3.598, -15.458], [2.202, 7.772, -15.458], [0.558, 1.94, -15.268], [4.733, 6.114, -15.268], [-0.121, 8.343, -13.197], [4.053, 4.168, -13.197], [4.099, 0.01, -13.223], [8.274, 4.184, -13.223], [4.173, 2.086, -11.831], [8.362, 2.093, -11.846], [8.348, 6.261, -11.831], [4.187, 6.268, -11.846], [6.271, 2.097, -10.359], [2.096, 6.271, -10.359], [2.089, 2.09, -10.347], [6.263, 6.264, -10.347], [2.09, 4.182, -8.873], [6.264, 8.357, -8.873], [6.266, 4.177, -8.868], [2.092, 8.352, -8.867], [4.176, 4.178, -7.391], [4.179, 8.354, -7.389], [0.005, 4.18, -7.39], [0.001, 8.352, -7.391], [4.176, 6.265, -5.909], [4.175, 2.092, -5.908], [0.001, 6.266, -5.908], [0.002, 2.091, -5.91], [6.262, 2.087, -4.428], [6.262, 6.262, -4.428], [2.087, 2.087, -4.428], [2.087, 6.262, -4.428], [6.262, 4.174, -2.952], [6.262, 0.0, -2.952], [2.087, 4.174, -2.952], [2.087, 0.0, -2.952], [0.0, 8.349, -1.476], [0.0, 4.174, -1.476], [4.174, 8.349, -1.476], [4.174, 4.174, -1.476], [0.0, 2.087, 0.0], [0.0, 6.262, 0.0], [4.174, 2.087, 0.0], [4.174, 6.262, 0.0], [2.087, 6.262, 1.476], [2.087, 2.087, 1.476], [6.262, 6.262, 1.476], [6.262, 2.087, 1.476], [2.087, 0.0, 2.952], [2.087, 4.174, 2.952], [6.262, 0.0, 2.952], [6.262, 4.174, 2.952], [4.174, 4.174, 4.428], [4.174, 8.349, 4.428], [0.0, 4.174, 4.428], [0.0, 0.0, 4.428], [4.154, 6.256, 5.909], [4.153, 2.083, 5.908], [-0.022, 6.257, 5.908], [-0.021, 2.082, 5.909], [6.237, 2.064, 7.389], [6.238, 6.243, 7.391], [2.064, 2.069, 7.391], [2.063, 6.239, 7.39], [2.05, 4.151, 8.873], [6.224, 8.326, 8.873], [6.229, 4.15, 8.867], [2.054, 8.325, 8.867], [4.142, 4.147, 10.347], [8.316, 8.321, 10.348], [8.307, 4.144, 10.358], [4.133, -0.031, 10.357], [8.292, 2.048, 11.841], [4.118, 6.223, 11.841], [4.131, 2.061, 11.832], [8.306, 6.235, 11.832], [6.202, 2.09, 13.23], [2.028, 6.264, 13.23], [6.218, 6.331, 13.19], [2.044, 2.156, 13.19], [8.44, 1.434, 15.236], [4.266, 5.609, 15.236], [6.756, 3.942, 15.494], [2.581, 8.116, 15.494], [5.635, 0.06, 15.433], [1.46, 4.235, 15.433], [3.983, 2.631, 15.33], [8.158, 6.805, 15.33], [3.396, 6.534, 17.99], [1.32, 0.267, 18.11], [5.494, 4.441, 18.11], [7.57, 2.359, 17.99], [4.426, 1.255, 17.939], [2.412, 3.443, 18.131], [6.586, 7.618, 18.131], [0.251, 5.43, 17.939], [1.838, 6.996, 20.605], [-0.246, 0.763, 20.49], [3.929, 4.937, 20.49], [6.013, 2.822, 20.605], [2.862, 1.809, 20.463], [0.765, 3.905, 20.589], [4.939, -0.27, 20.589], [7.036, 5.984, 20.463]]}}, {"contact_face": "(0001)", "contact_strains_percent": [-0.4, -4.2], "area_angstrom2": 87.1, "formula": "Cd58In40P45", "electron_barrier_eV": 0.71, "hole_barrier_eV": 0.63, "interface_energy_J_per_m2": 0.46, "k_mesh": [6, 2, 1], "largest_force_eV_per_angstrom": 0.059, "relaxation_settled": true, "thickest_mixed_layer_angstrom": 0.0, "contact_atoms": 58, "contact_atoms_over_3.6_angstrom_from_the_semiconductors": 44, "structure_from_the_learned_potential": {"lattice_angstrom": [[4.174, 4.174, 0.0], [-12.523, 8.349, 0.0], [3.015, -5.631, 40.418]], "species": ["Cd", "Cd", "Cd", "Cd", "Cd", "Cd", "Cd", "Cd", "Cd", "Cd", "Cd", "Cd", "Cd", "Cd", "Cd", "Cd", "Cd", "P", "P", "P", "P", "P", "In", "In", "In", "In", "In", "P", "P", "P", "P", "P", "In", "In", "In", "In", "In", "P", "P", "P", "P", "P", "In", "In", "In", "In", "In", "P", "P", "P", "P", "P", "In", "In", "In", "In", "In", "P", "P", "P", "P", "P", "In", "In", "In", "In", "In", "P", "P", "P", "P", "P", "In", "In", "In", "In", "In", "P", "P", "P", "P", "P", "In", "In", "In", "In", "In", "P", "P", "P", "P", "P", "In", "In", "In", "In", "In", "P", "P", "P", "P", "P", "Cd", "Cd", "Cd", "Cd", "Cd", "Cd", "Cd", "Cd", "Cd", "Cd", "Cd", "Cd", "Cd", "Cd", "Cd", "Cd", "Cd", "Cd", "Cd", "Cd", "Cd", "Cd", "Cd", "Cd", "Cd", "Cd", "Cd", "Cd", "Cd", "Cd", "Cd", "Cd", "Cd", "Cd", "Cd", "Cd", "Cd", "Cd", "Cd", "Cd", "Cd"], "cartesian_positions_angstrom": [[-8.318, 7.268, -15.929], [-3.514, 8.614, -16.102], [-4.897, 3.783, -15.984], [-0.026, 5.157, -16.111], [-11.084, 7.971, -15.876], [2.769, 4.493, -15.969], [0.687, 2.387, -15.554], [-9.035, 10.115, -15.339], [-2.772, 5.883, -15.514], [-5.632, 6.501, -15.254], [-6.213, 9.404, -15.297], [-2.148, 3.018, -15.264], [-0.214, 4.192, -13.208], [-8.229, 8.319, -13.126], [-3.968, 4.21, -13.159], [4.183, 4.185, -13.216], [-4.416, 8.319, -13.152], [-0.003, 6.267, -11.858], [-8.336, 6.232, -11.815], [-0.002, 2.093, -11.843], [-8.343, 10.448, -11.82], [-4.166, 6.262, -11.769], [-2.093, 2.061, -10.362], [-10.444, 10.441, -10.354], [-6.254, 10.45, -10.335], [-2.06, 6.288, -10.33], [-6.266, 6.227, -10.315], [-2.08, 4.166, -8.88], [-6.265, 8.345, -8.865], [-10.438, 8.357, -8.857], [2.083, 4.169, -8.857], [-2.081, 8.342, -8.821], [-0.003, 0.002, -7.385], [-4.188, 8.348, -7.38], [-8.349, 8.353, -7.386], [-0.007, 4.17, -7.39], [-4.153, 4.173, -7.38], [-0.001, 2.087, -5.899], [-8.348, 6.264, -5.902], [-8.347, 10.437, -5.9], [0.002, 6.256, -5.901], [-4.172, 6.26, -5.897], [-6.262, 10.436, -4.428], [-2.087, 6.262, -4.428], [-6.262, 6.262, -4.428], [2.087, 2.087, -4.428], [-2.087, 2.087, -4.428], [-10.436, 8.349, -2.952], [-6.262, 4.174, -2.952], [-6.262, 8.349, -2.952], [2.087, 4.174, -2.952], [-2.087, 4.174, -2.952], [-4.174, 8.349, -1.476], [0.0, 4.174, -1.476], [-4.174, 4.174, -1.476], [-8.349, 8.349, -1.476], [0.0, 0.0, -1.476], [-8.349, 6.262, 0.0], [0.0, 6.262, 0.0], [-4.174, 6.262, 0.0], [-8.349, 10.436, 0.0], [0.0, 2.087, 0.0], [-2.087, 6.262, 1.476], [2.087, 2.087, 1.476], [-2.087, 2.087, 1.476], [-6.262, 6.262, 1.476], [-6.262, 10.436, 1.476], [-6.262, 4.174, 2.952], [2.087, 4.174, 2.952], [-2.087, 4.174, 2.952], [-6.262, 8.349, 2.952], [-10.436, 8.349, 2.952], [0.0, 4.174, 4.428], [-8.349, 8.349, 4.428], [0.0, 0.0, 4.428], [-4.174, 4.174, 4.428], [-4.174, 8.349, 4.428], [0.0, 6.261, 5.896], [-8.352, 10.437, 5.901], [0.002, 2.087, 5.902], [-4.176, 6.262, 5.903], [-8.348, 6.261, 5.897], [2.086, 2.097, 7.39], [-6.266, 6.257, 7.386], [-6.261, 10.444, 7.378], [-2.091, 2.072, 7.381], [-2.085, 6.273, 7.382], [-2.086, 4.17, 8.83], [-6.265, 8.353, 8.844], [-10.437, 8.353, 8.854], [2.086, 4.175, 8.878], [-2.083, 8.35, 8.869], [-8.347, 8.371, 10.331], [-4.144, 4.181, 10.334], [-0.03, 4.152, 10.339], [-12.508, 8.359, 10.355], [-4.192, 8.328, 10.334], [-0.028, 6.255, 11.788], [-8.323, 6.266, 11.776], [-8.375, 10.444, 11.834], [-0.002, 2.09, 11.856], [-4.159, 6.252, 11.846], [-2.076, 6.535, 13.194], [2.07, 2.239, 13.235], [-6.244, 6.062, 13.168], [-2.13, 1.886, 13.144], [-6.25, 10.442, 13.117], [-3.274, 8.352, 15.27], [3.051, 4.276, 15.303], [-8.144, 7.026, 15.278], [0.21, 4.938, 15.46], [-4.559, 3.638, 15.347], [-8.805, 9.808, 15.728], [-6.026, 9.064, 15.763], [-10.908, 7.74, 15.767], [0.912, 2.174, 16.06], [-2.494, 5.695, 16.222], [-5.327, 6.326, 16.05], [-1.862, 2.889, 15.989], [-3.047, 3.782, 18.815], [-0.249, 3.113, 18.787], [-0.908, 5.91, 19.02], [1.821, 5.169, 18.365], [-12.088, 8.641, 18.833], [-9.288, 7.971, 18.627], [-6.515, 7.258, 18.813], [-9.967, 10.772, 18.821], [-7.206, 10.059, 18.499], [-4.404, 9.349, 18.427], [-5.82, 4.436, 18.358], [-3.735, 6.598, 19.035], [-4.275, 4.886, 21.756], [-1.467, 4.224, 21.621], [-2.161, 7.015, 21.83], [0.673, 6.321, 22.084], [-0.791, 1.418, 21.515], [-10.5, 9.112, 21.601], [-7.719, 8.416, 21.57], [1.343, 3.555, 21.673], [-8.369, 11.193, 22.048], [-5.657, 10.474, 21.445], [-7.059, 5.592, 21.689], [-4.96, 7.705, 21.806]]}, "structure_relaxed_in_r2scan": {"lattice_angstrom": [[4.174, 4.174, 0.0], [-12.523, 8.349, 0.0], [2.91, -5.644, 40.854]], "species": ["Cd", "Cd", "Cd", "Cd", "Cd", "Cd", "Cd", "Cd", "Cd", "Cd", "Cd", "Cd", "Cd", "Cd", "Cd", "Cd", "Cd", "P", "P", "P", "P", "P", "In", "In", "In", "In", "In", "P", "P", "P", "P", "P", "In", "In", "In", "In", "In", "P", "P", "P", "P", "P", "In", "In", "In", "In", "In", "P", "P", "P", "P", "P", "In", "In", "In", "In", "In", "P", "P", "P", "P", "P", "In", "In", "In", "In", "In", "P", "P", "P", "P", "P", "In", "In", "In", "In", "In", "P", "P", "P", "P", "P", "In", "In", "In", "In", "In", "P", "P", "P", "P", "P", "In", "In", "In", "In", "In", "P", "P", "P", "P", "P", "Cd", "Cd", "Cd", "Cd", "Cd", "Cd", "Cd", "Cd", "Cd", "Cd", "Cd", "Cd", "Cd", "Cd", "Cd", "Cd", "Cd", "Cd", "Cd", "Cd", "Cd", "Cd", "Cd", "Cd", "Cd", "Cd", "Cd", "Cd", "Cd", "Cd", "Cd", "Cd", "Cd", "Cd", "Cd", "Cd", "Cd", "Cd", "Cd", "Cd", "Cd"], "cartesian_positions_angstrom": [[-8.34, 7.302, -16.035], [-3.514, 8.606, -16.023], [-4.888, 3.729, -16.117], [0.013, 5.044, -16.174], [-11.064, 7.99, -16.056], [2.828, 4.484, -16.176], [0.726, 2.348, -15.122], [-9.001, 10.152, -15.116], [-2.731, 5.813, -15.526], [-5.59, 6.523, -15.393], [-6.207, 9.41, -15.277], [-2.125, 2.974, -15.303], [-0.509, 4.263, -13.131], [-7.909, 8.257, -13.116], [-3.752, 4.229, -13.169], [4.223, 4.183, -13.198], [-4.649, 8.286, -13.055], [-0.037, 6.321, -11.843], [-8.335, 6.213, -11.796], [-0.003, 2.126, -11.869], [-8.352, 10.417, -11.862], [-4.19, 6.231, -11.742], [-2.118, 2.053, -10.369], [-10.44, 10.452, -10.375], [-6.256, 10.478, -10.34], [-2.088, 6.325, -10.306], [-6.274, 6.191, -10.281], [-2.081, 4.166, -8.892], [-6.277, 8.355, -8.88], [-10.447, 8.38, -8.866], [2.09, 4.169, -8.868], [-2.094, 8.338, -8.765], [-0.004, 0.007, -7.382], [-4.217, 8.351, -7.361], [-8.351, 8.359, -7.394], [-0.009, 4.168, -7.4], [-4.138, 4.167, -7.368], [-0.001, 2.092, -5.905], [-8.355, 6.275, -5.903], [-8.35, 10.441, -5.906], [0.004, 6.247, -5.904], [-4.176, 6.258, -5.896], [-6.262, 10.436, -4.428], [-2.087, 6.262, -4.428], [-6.262, 6.262, -4.428], [2.087, 2.087, -4.428], [-2.087, 2.087, -4.428], [-10.436, 8.349, -2.952], [-6.262, 4.174, -2.952], [-6.262, 8.349, -2.952], [2.087, 4.174, -2.952], [-2.087, 4.174, -2.952], [-4.174, 8.349, -1.476], [0.0, 4.174, -1.476], [-4.174, 4.174, -1.476], [-8.349, 8.349, -1.476], [0.0, 0.0, -1.476], [-8.349, 6.262, 0.0], [0.0, 6.262, 0.0], [-4.174, 6.262, 0.0], [-8.349, 10.436, 0.0], [0.0, 2.087, 0.0], [-2.087, 6.262, 1.476], [2.087, 2.087, 1.476], [-2.087, 2.087, 1.476], [-6.262, 6.262, 1.476], [-6.262, 10.436, 1.476], [-6.262, 4.174, 2.952], [2.087, 4.174, 2.952], [-2.087, 4.174, 2.952], [-6.262, 8.349, 2.952], [-10.436, 8.349, 2.952], [0.0, 4.174, 4.428], [-8.349, 8.349, 4.428], [0.0, 0.0, 4.428], [-4.174, 4.174, 4.428], [-4.174, 8.349, 4.428], [0.003, 6.26, 5.895], [-8.337, 10.437, 5.899], [0.015, 2.086, 5.899], [-4.16, 6.262, 5.905], [-8.32, 6.262, 5.896], [2.103, 2.094, 7.375], [-6.242, 6.246, 7.387], [-6.236, 10.44, 7.35], [-2.081, 2.067, 7.354], [-2.072, 6.271, 7.381], [-2.065, 4.153, 8.815], [-6.224, 8.362, 8.825], [-10.404, 8.343, 8.83], [2.102, 4.177, 8.853], [-2.056, 8.343, 8.876], [-8.306, 8.367, 10.288], [-4.105, 4.179, 10.33], [-0.005, 4.142, 10.308], [-12.484, 8.352, 10.299], [-4.169, 8.314, 10.336], [-0.052, 6.227, 11.785], [-8.178, 6.285, 11.764], [-8.376, 10.445, 11.781], [0.083, 2.069, 11.813], [-4.097, 6.244, 11.841], [-2.063, 6.692, 13.235], [2.114, 2.354, 13.239], [-6.118, 5.711, 13.171], [-2.074, 2.007, 13.0], [-6.199, 10.442, 12.907], [-3.351, 8.449, 15.307], [2.957, 4.418, 15.228], [-8.155, 7.188, 14.776], [0.08, 5.044, 14.954], [-4.648, 3.748, 15.482], [-8.893, 9.902, 15.808], [-6.086, 9.215, 15.666], [-10.976, 7.86, 15.46], [0.829, 2.314, 16.087], [-2.525, 5.824, 16.292], [-5.461, 6.477, 16.156], [-1.914, 2.996, 15.956], [-3.073, 3.915, 18.557], [-0.263, 3.183, 18.84], [-0.919, 6.027, 19.297], [1.821, 5.261, 18.736], [-12.106, 8.597, 19.232], [-9.296, 7.973, 19.084], [-6.543, 7.227, 19.066], [-10.007, 10.766, 18.58], [-7.239, 10.084, 18.279], [-4.481, 9.377, 18.333], [-5.919, 4.424, 18.237], [-3.736, 6.731, 19.332], [-4.388, 4.578, 21.271], [-1.522, 4.106, 21.633], [-2.218, 6.806, 22.201], [0.679, 6.295, 22.622], [-0.837, 1.341, 21.69], [-10.524, 9.003, 21.835], [-7.755, 8.239, 21.852], [1.298, 3.465, 21.918], [-8.391, 11.075, 22.478], [-5.72, 10.291, 21.644], [-7.1, 5.38, 21.946], [-5.007, 7.441, 22.145]]}}, {"contact_face": "(0001)", "contact_strains_percent": [3.3, -5.0], "area_angstrom2": 104.6, "formula": "Cd75In45P48", "electron_barrier_eV": 0.61, "hole_barrier_eV": 0.73, "interface_energy_J_per_m2": 0.54, "rough_electron_barriers_at_the_semiconductors_upper_and_lower_faces_from_the_field_in_its_middle_eV": [0.51, 0.7], "k_mesh": [4, 2, 1], "largest_force_eV_per_angstrom": 0.065, "relaxation_settled": true, "thickest_mixed_layer_angstrom": 0.0, "contact_atoms": 75, "contact_atoms_over_3.6_angstrom_from_the_semiconductors": 52, "structure_from_the_learned_potential": {"lattice_angstrom": [[4.174, 4.174, 0.0], [-12.523, 12.523, 0.0], [5.539, -3.764, 39.31]], "species": ["Cd", "Cd", "Cd", "Cd", "Cd", "Cd", "Cd", "Cd", "Cd", "Cd", "Cd", "Cd", "Cd", "Cd", "Cd", "Cd", "Cd", "Cd", "Cd", "Cd", "P", "P", "P", "P", "P", "P", "In", "In", "In", "In", "In", "In", "P", "P", "P", "P", "P", "P", "In", "In", "In", "In", "In", "In", "P", "P", "P", "P", "P", "P", "In", "In", "In", "In", "In", "In", "P", "P", "P", "P", "P", "P", "In", "In", "In", "In", "In", "In", "P", "P", "P", "P", "P", "P", "In", "In", "In", "In", "In", "In", "P", "P", "P", "P", "P", "P", "In", "In", "In", "In", "In", "In", "P", "P", "P", "P", "P", "P", "In", "In", "In", "In", "In", "In", "P", "P", "P", "P", "P", "P", "In", "In", "In", "Cd", "Cd", "Cd", "Cd", "Cd", "Cd", "Cd", "Cd", "Cd", "Cd", "Cd", "Cd", "Cd", "Cd", "Cd", "Cd", "Cd", "Cd", "Cd", "Cd", "Cd", "Cd", "Cd", "Cd", "Cd", "Cd", "Cd", "Cd", "Cd", "Cd", "Cd", "Cd", "Cd", "Cd", "Cd", "Cd", "Cd", "Cd", "Cd", "Cd", "Cd", "Cd", "Cd", "Cd", "Cd", "Cd", "Cd", "Cd", "Cd", "Cd", "Cd", "Cd", "Cd", "Cd", "Cd"], "cartesian_positions_angstrom": [[-0.549, 3.755, -16.094], [-3.873, 7.481, -16.066], [0.03, 0.826, -16.036], [-3.252, 4.559, -15.942], [-9.824, 12.446, -15.737], [-9.228, 9.449, -15.608], [-7.096, 11.48, -15.692], [-4.435, 10.551, -15.458], [-6.507, 8.465, -15.447], [-1.206, 6.621, -15.467], [-1.768, 9.591, -15.424], [-7.721, 14.53, -15.361], [1.581, 5.873, -15.374], [2.089, 2.879, -15.381], [-4.308, 8.361, -13.258], [4.102, 4.155, -13.219], [0.206, 4.185, -13.218], [-8.279, 12.526, -13.13], [-8.309, 8.301, -13.048], [-0.187, 8.341, -13.151], [-4.181, 6.286, -11.864], [0.006, 2.085, -11.883], [-8.339, 10.437, -11.789], [-0.002, 6.247, -11.819], [-4.18, 10.368, -11.764], [-8.331, 14.624, -11.79], [-2.106, 6.245, -10.359], [-2.064, 10.421, -10.333], [-2.07, 2.106, -10.366], [-10.453, 14.6, -10.354], [-10.424, 10.449, -10.308], [-6.264, 10.428, -10.293], [2.086, 4.18, -8.885], [-2.076, 8.328, -8.862], [-2.086, 4.172, -8.864], [-6.263, 8.328, -8.838], [-6.259, 12.528, -8.837], [-10.439, 12.537, -8.841], [-4.174, 12.517, -7.369], [-8.35, 12.532, -7.374], [0.004, 8.338, -7.386], [-4.164, 8.34, -7.387], [4.159, 4.182, -7.389], [0.006, 4.178, -7.399], [-8.348, 10.437, -5.899], [-8.35, 14.621, -5.899], [-4.172, 6.252, -5.903], [-4.173, 10.424, -5.897], [-0.0, 2.093, -5.905], [0.002, 6.254, -5.901], [-6.262, 6.262, -4.428], [-6.262, 10.436, -4.428], [2.087, 6.262, -4.428], [-2.087, 6.262, -4.428], [-6.262, 14.611, -4.428], [-10.436, 14.611, -4.428], [-6.262, 8.349, -2.952], [-6.262, 12.524, -2.952], [-2.087, 4.174, -2.952], [-2.087, 8.349, -2.952], [-10.436, 12.524, -2.952], [2.087, 4.174, -2.952], [0.0, 8.349, -1.476], [-4.174, 8.349, -1.476], [4.174, 4.174, -1.476], [0.0, 4.174, -1.476], [-4.174, 12.524, -1.476], [-8.349, 12.524, -1.476], [-4.174, 6.262, 0.0], [-4.174, 10.436, 0.0], [0.0, 2.087, 0.0], [0.0, 6.262, 0.0], [-8.349, 10.436, 0.0], [-8.349, 14.611, 0.0], [2.087, 6.262, 1.476], [-2.087, 6.262, 1.476], [-6.262, 14.611, 1.476], [-10.436, 14.611, 1.476], [-2.087, 10.436, 1.476], [-6.262, 10.436, 1.476], [-2.087, 4.174, 2.952], [-2.087, 8.349, 2.952], [-10.436, 12.524, 2.952], [2.087, 4.174, 2.952], [-6.262, 8.349, 2.952], [-6.262, 12.524, 2.952], [4.174, 4.174, 4.428], [0.0, 4.174, 4.428], [-4.174, 12.524, 4.428], [-8.349, 12.524, 4.428], [0.0, 8.349, 4.428], [-4.174, 8.349, 4.428], [0.008, 2.088, 5.904], [0.003, 6.259, 5.902], [-8.355, 10.438, 5.91], [-8.343, 14.607, 5.906], [-4.183, 6.262, 5.904], [-4.182, 10.433, 5.907], [-6.265, 14.614, 7.398], [-10.428, 14.606, 7.382], [-2.096, 10.434, 7.383], [-6.27, 10.435, 7.386], [2.091, 6.262, 7.373], [-2.09, 6.262, 7.369], [-2.105, 8.339, 8.871], [-2.061, 4.179, 8.857], [-6.259, 8.345, 8.876], [2.091, 4.175, 8.862], [-10.418, 12.532, 8.886], [-6.279, 12.517, 8.885], [-4.163, 4.151, 10.293], [-12.519, 12.604, 10.328], [-8.356, 8.359, 10.333], [0.026, 4.167, 10.332], [-4.181, 8.344, 10.346], [-8.34, 12.53, 10.375], [0.633, 6.38, 12.392], [-3.6, 10.526, 12.44], [-4.74, 6.071, 12.437], [-8.922, 10.252, 12.455], [-0.482, 2.0, 12.446], [-7.727, 14.802, 12.448], [-6.049, 8.824, 12.606], [-2.265, 7.712, 12.579], [-10.108, 13.04, 12.676], [-1.874, 4.728, 12.546], [-6.429, 11.87, 12.695], [2.004, 3.613, 12.657], [-2.055, 9.294, 15.042], [-3.15, 4.237, 15.203], [-6.284, 13.612, 15.078], [2.09, 5.502, 15.039], [-7.489, 8.146, 15.062], [-11.667, 12.713, 15.111], [-0.968, 6.272, 15.072], [-4.094, 7.131, 15.251], [-5.136, 10.062, 15.184], [-9.281, 14.575, 15.136], [-8.22, 11.332, 15.148], [0.081, 3.316, 15.098], [-6.848, 9.579, 17.733], [-4.754, 11.671, 17.883], [-7.464, 12.572, 17.756], [-10.203, 13.409, 17.778], [-9.566, 10.479, 17.846], [-8.104, 15.516, 17.906], [1.721, 3.858, 17.64], [-0.993, 4.737, 17.794], [-0.389, 1.772, 17.91], [1.12, 6.831, 17.995], [-1.532, 7.72, 17.787], [-4.174, 8.644, 17.974], [-3.634, 5.634, 18.26], [-6.25, 6.576, 17.707], [-8.076, 10.583, 20.582], [-5.959, 12.687, 20.639], [-8.665, 13.604, 20.537], [1.169, 1.984, 20.599], [-10.75, 11.487, 20.847], [3.285, 4.087, 20.721], [0.581, 4.978, 20.569], [-2.08, 5.828, 20.966], [-1.484, 2.883, 21.053], [-0.008, 7.913, 20.892], [-2.675, 8.829, 20.72], [-5.377, 9.692, 20.63], [-4.794, 6.743, 20.937], [-7.478, 7.58, 20.884]]}, "structure_relaxed_in_r2scan": {"lattice_angstrom": [[4.174, 4.174, 0.0], [-12.523, 12.523, 0.0], [5.436, -3.631, 39.887]], "species": ["Cd", "Cd", "Cd", "Cd", "Cd", "Cd", "Cd", "Cd", "Cd", "Cd", "Cd", "Cd", "Cd", "Cd", "Cd", "Cd", "Cd", "Cd", "Cd", "Cd", "P", "P", "P", "P", "P", "P", "In", "In", "In", "In", "In", "In", "P", "P", "P", "P", "P", "P", "In", "In", "In", "In", "In", "In", "P", "P", "P", "P", "P", "P", "In", "In", "In", "In", "In", "In", "P", "P", "P", "P", "P", "P", "In", "In", "In", "In", "In", "In", "P", "P", "P", "P", "P", "P", "In", "In", "In", "In", "In", "In", "P", "P", "P", "P", "P", "P", "In", "In", "In", "In", "In", "In", "P", "P", "P", "P", "P", "P", "In", "In", "In", "In", "In", "In", "P", "P", "P", "P", "P", "P", "In", "In", "In", "Cd", "Cd", "Cd", "Cd", "Cd", "Cd", "Cd", "Cd", "Cd", "Cd", "Cd", "Cd", "Cd", "Cd", "Cd", "Cd", "Cd", "Cd", "Cd", "Cd", "Cd", "Cd", "Cd", "Cd", "Cd", "Cd", "Cd", "Cd", "Cd", "Cd", "Cd", "Cd", "Cd", "Cd", "Cd", "Cd", "Cd", "Cd", "Cd", "Cd", "Cd", "Cd", "Cd", "Cd", "Cd", "Cd", "Cd", "Cd", "Cd", "Cd", "Cd", "Cd", "Cd", "Cd", "Cd"], "cartesian_positions_angstrom": [[-0.571, 3.694, -16.187], [-3.969, 7.301, -16.195], [0.047, 0.814, -16.183], [-3.333, 4.418, -16.155], [-9.803, 12.446, -15.73], [-9.182, 9.496, -15.558], [-7.05, 11.525, -15.966], [-4.446, 10.573, -15.332], [-6.477, 8.462, -15.408], [-1.248, 6.491, -15.474], [-1.846, 9.42, -15.347], [-7.689, 14.544, -15.144], [1.588, 5.824, -15.325], [2.09, 2.849, -15.382], [-4.179, 8.369, -13.287], [3.736, 4.202, -13.2], [0.331, 4.189, -13.201], [-8.37, 12.481, -13.101], [-8.298, 8.312, -13.016], [-0.364, 8.334, -13.122], [-4.168, 6.292, -11.879], [-0.017, 2.099, -11.88], [-8.335, 10.428, -11.746], [0.003, 6.251, -11.815], [-4.177, 10.367, -11.749], [-8.332, 14.643, -11.84], [-2.103, 6.236, -10.358], [-2.047, 10.444, -10.336], [-2.078, 2.144, -10.347], [-10.459, 14.578, -10.373], [-10.446, 10.454, -10.31], [-6.247, 10.429, -10.268], [2.088, 4.178, -8.909], [-2.072, 8.336, -8.873], [-2.088, 4.188, -8.836], [-6.261, 8.33, -8.822], [-6.267, 12.538, -8.832], [-10.445, 12.537, -8.84], [-4.176, 12.521, -7.363], [-8.356, 12.533, -7.368], [-0.006, 8.34, -7.375], [-4.152, 8.344, -7.385], [4.148, 4.182, -7.392], [0.022, 4.179, -7.396], [-8.349, 10.44, -5.898], [-8.351, 14.624, -5.901], [-4.173, 6.258, -5.902], [-4.174, 10.427, -5.898], [-0.001, 2.093, -5.909], [0.003, 6.255, -5.9], [-6.262, 6.262, -4.428], [-6.262, 10.436, -4.428], [2.087, 6.262, -4.428], [-2.087, 6.262, -4.428], [-6.262, 14.611, -4.428], [-10.436, 14.611, -4.428], [-6.262, 8.349, -2.952], [-6.262, 12.524, -2.952], [-2.087, 4.174, -2.952], [-2.087, 8.349, -2.952], [-10.436, 12.524, -2.952], [2.087, 4.174, -2.952], [0.0, 8.349, -1.476], [-4.174, 8.349, -1.476], [4.174, 4.174, -1.476], [0.0, 4.174, -1.476], [-4.174, 12.524, -1.476], [-8.349, 12.524, -1.476], [-4.174, 6.262, 0.0], [-4.174, 10.436, 0.0], [0.0, 2.087, 0.0], [0.0, 6.262, 0.0], [-8.349, 10.436, 0.0], [-8.349, 14.611, 0.0], [2.087, 6.262, 1.476], [-2.087, 6.262, 1.476], [-6.262, 14.611, 1.476], [-10.436, 14.611, 1.476], [-2.087, 10.436, 1.476], [-6.262, 10.436, 1.476], [-2.087, 4.174, 2.952], [-2.087, 8.349, 2.952], [-10.436, 12.524, 2.952], [2.087, 4.174, 2.952], [-6.262, 8.349, 2.952], [-6.262, 12.524, 2.952], [4.174, 4.174, 4.428], [0.0, 4.174, 4.428], [-4.174, 12.524, 4.428], [-8.349, 12.524, 4.428], [0.0, 8.349, 4.428], [-4.174, 8.349, 4.428], [0.001, 2.087, 5.894], [-0.006, 6.26, 5.889], [-8.37, 10.439, 5.904], [-8.35, 14.607, 5.9], [-4.201, 6.263, 5.886], [-4.192, 10.437, 5.891], [-6.279, 14.598, 7.391], [-10.437, 14.603, 7.366], [-2.112, 10.437, 7.361], [-6.276, 10.442, 7.362], [2.083, 6.252, 7.352], [-2.109, 6.26, 7.334], [-2.151, 8.336, 8.822], [-2.099, 4.178, 8.807], [-6.288, 8.354, 8.834], [2.063, 4.169, 8.841], [-10.451, 12.527, 8.864], [-6.303, 12.506, 8.882], [-4.212, 4.221, 10.215], [-12.55, 12.614, 10.294], [-8.372, 8.457, 10.294], [-0.028, 4.286, 10.267], [-4.225, 8.39, 10.295], [-8.386, 12.493, 10.336], [0.473, 6.474, 12.395], [-3.719, 10.626, 12.457], [-4.845, 6.142, 12.331], [-9.095, 10.296, 12.457], [-0.65, 2.034, 12.436], [-7.902, 14.903, 12.54], [-6.204, 9.01, 12.486], [-2.413, 7.816, 12.532], [-10.271, 13.158, 12.604], [-1.983, 4.799, 12.424], [-6.722, 12.059, 12.731], [1.78, 3.683, 12.556], [-2.021, 9.324, 14.987], [-2.926, 3.866, 15.147], [-6.16, 13.331, 15.317], [2.306, 5.159, 15.077], [-7.023, 8.001, 15.189], [-11.091, 12.131, 15.306], [-1.053, 6.226, 14.978], [-3.994, 7.055, 15.312], [-5.121, 10.264, 15.188], [-9.351, 14.514, 15.256], [-8.034, 10.988, 15.306], [0.132, 3.129, 15.236], [-6.732, 9.51, 17.88], [-4.659, 11.604, 18.288], [-7.433, 12.508, 18.134], [-10.246, 13.376, 17.998], [-9.558, 10.404, 18.016], [-8.167, 15.479, 18.183], [1.621, 3.861, 17.758], [-1.187, 4.706, 17.692], [-0.527, 1.741, 18.287], [0.92, 6.863, 18.29], [-1.685, 7.692, 17.509], [-4.099, 8.575, 18.648], [-3.658, 5.586, 18.908], [-6.132, 6.509, 17.743], [-7.938, 10.706, 20.707], [-5.839, 12.864, 21.289], [-8.542, 13.781, 20.909], [1.27, 2.151, 20.631], [-10.621, 11.656, 20.962], [3.44, 4.211, 21.518], [0.805, 5.092, 20.686], [-1.868, 5.887, 21.503], [-1.223, 2.986, 21.867], [0.232, 7.946, 21.374], [-2.45, 9.047, 21.219], [-5.218, 9.894, 21.054], [-4.572, 6.953, 21.439], [-7.322, 7.759, 21.436]]}}, {"contact_face": "(0001)", "contact_strains_percent": [-2.5, -6.2], "area_angstrom2": 104.6, "formula": "Cd91In48P54", "electron_barrier_eV": 0.71, "hole_barrier_eV": 0.63, "interface_energy_J_per_m2": 0.32, "k_mesh": [4, 2, 1], "largest_force_eV_per_angstrom": 0.05, "relaxation_settled": true, "thickest_mixed_layer_angstrom": 0.0, "contact_atoms": 91, "contact_atoms_over_3.6_angstrom_from_the_semiconductors": 71, "structure_from_the_learned_potential": {"lattice_angstrom": [[-8.349, 0.0, 0.0], [-4.174, -12.523, 0.0], [2.082, 4.79, 45.232]], "species": ["Cd", "Cd", "Cd", "Cd", "Cd", "Cd", "Cd", "Cd", "Cd", "Cd", "Cd", "Cd", "Cd", "Cd", "Cd", "Cd", "Cd", "Cd", "Cd", "Cd", "Cd", "Cd", "Cd", "Cd", "Cd", "Cd", "Cd", "Cd", "Cd", "Cd", "Cd", "P", "P", "P", "P", "P", "P", "In", "In", "In", "In", "In", "In", "P", "P", "P", "P", "P", "P", "In", "In", "In", "In", "In", "In", "P", "P", "P", "P", "P", "P", "In", "In", "In", "In", "In", "In", "P", "P", "P", "P", "P", "P", "In", "In", "In", "In", "In", "In", "P", "P", "P", "P", "P", "P", "In", "In", "In", "In", "In", "In", "P", "P", "P", "P", "P", "P", "In", "In", "In", "In", "In", "In", "P", "P", "P", "P", "P", "P", "In", "In", "In", "In", "In", "In", "P", "P", "P", "P", "P", "P", "In", "In", "In", "In", "In", "In", "P", "P", "P", "P", "P", "P", "Cd", "Cd", "Cd", "Cd", "Cd", "Cd", "Cd", "Cd", "Cd", "Cd", "Cd", "Cd", "Cd", "Cd", "Cd", "Cd", "Cd", "Cd", "Cd", "Cd", "Cd", "Cd", "Cd", "Cd", "Cd", "Cd", "Cd", "Cd", "Cd", "Cd", "Cd", "Cd", "Cd", "Cd", "Cd", "Cd", "Cd", "Cd", "Cd", "Cd", "Cd", "Cd", "Cd", "Cd", "Cd", "Cd", "Cd", "Cd", "Cd", "Cd", "Cd", "Cd", "Cd", "Cd", "Cd", "Cd", "Cd", "Cd", "Cd", "Cd"], "cartesian_positions_angstrom": [[-10.308, -8.085, -18.453], [-2.044, -4.717, -18.19], [-7.422, -8.45, -18.147], [-7.614, -4.139, -18.053], [-4.783, -7.912, -19.183], [-11.824, -10.665, -17.919], [-4.808, -4.092, -17.958], [-3.482, -1.383, -17.941], [-9.075, -10.932, -18.284], [-0.702, -1.495, -17.989], [-6.239, -11.212, -17.978], [-6.284, -1.079, -17.917], [-3.929, -6.601, -16.607], [-8.686, -6.38, -16.384], [-6.299, -7.81, -15.35], [-6.224, -4.846, -15.439], [-7.834, -10.423, -15.386], [-4.809, -10.439, -15.284], [-10.444, -11.896, -15.335], [-7.773, -2.065, -15.338], [-4.778, -2.074, -15.334], [-2.099, -0.556, -15.331], [-10.486, -8.91, -15.424], [-2.101, -3.566, -15.373], [-2.227, -6.209, -14.072], [-8.379, -8.397, -13.237], [-8.184, -4.152, -13.298], [-4.368, -8.392, -13.201], [-4.421, -4.109, -13.247], [-0.058, -0.022, -13.178], [-4.19, -0.002, -13.204], [-4.133, -6.242, -11.898], [-8.361, -6.255, -11.905], [-8.347, -10.454, -11.795], [-8.334, -2.116, -11.803], [-4.179, -10.457, -11.79], [-4.183, -2.08, -11.79], [-2.079, -2.099, -10.348], [-10.432, -10.445, -10.333], [-6.27, -6.264, -10.38], [-6.266, -10.456, -10.326], [-10.413, -6.252, -10.341], [-6.263, -2.064, -10.325], [-6.257, -8.342, -8.875], [-6.256, -4.184, -8.876], [-2.084, -4.179, -8.853], [-10.433, -8.343, -8.866], [-10.442, -12.518, -8.83], [-2.089, -0.017, -8.844], [-8.345, -8.34, -7.393], [-8.34, -4.182, -7.39], [-4.173, -8.338, -7.393], [-4.177, -4.182, -7.39], [-4.174, -0.003, -7.375], [-0.008, 0.001, -7.37], [-8.347, -6.263, -5.9], [-8.347, -2.096, -5.9], [-4.174, -6.262, -5.899], [-4.175, -2.096, -5.9], [-8.346, -10.429, -5.904], [-4.175, -10.426, -5.902], [-6.262, -10.436, -4.428], [-6.262, -6.262, -4.428], [-10.436, -10.436, -4.428], [-2.087, -6.262, -4.428], [-2.087, -2.087, -4.428], [-6.262, -2.087, -4.428], [-6.262, -8.349, -2.952], [-6.262, -4.174, -2.952], [-10.436, -8.349, -2.952], [-2.087, -4.174, -2.952], [-6.262, -12.524, -2.952], [-10.436, -12.524, -2.952], [0.0, 0.0, -1.476], [-4.174, -8.349, -1.476], [-4.174, 0.0, -1.476], [-8.349, -8.349, -1.476], [-8.349, -4.174, -1.476], [-4.174, -4.174, -1.476], [-4.174, -10.436, 0.0], [-4.174, -6.262, 0.0], [-8.349, -10.436, 0.0], [-8.349, -6.262, 0.0], [-8.349, -2.087, 0.0], [-4.174, -2.087, 0.0], [-6.262, -2.087, 1.476], [-10.436, -10.436, 1.476], [-2.087, -2.087, 1.476], [-6.262, -10.436, 1.476], [-6.262, -6.262, 1.476], [-2.087, -6.262, 1.476], [-10.436, -12.524, 2.952], [-10.436, -8.349, 2.952], [-6.262, -12.524, 2.952], [-6.262, -8.349, 2.952], [-6.262, -4.174, 2.952], [-2.087, -4.174, 2.952], [-4.174, -4.174, 4.428], [-4.174, 0.0, 4.428], [-8.349, -4.174, 4.428], [0.0, 0.0, 4.428], [-4.174, -8.349, 4.428], [-8.349, -8.349, 4.428], [-4.175, -2.086, 5.9], [-8.348, -10.436, 5.9], [-8.35, -2.088, 5.901], [-4.175, -10.436, 5.898], [-4.172, -6.262, 5.896], [-8.348, -6.263, 5.9], [-2.088, -6.26, 7.384], [-2.088, -2.081, 7.388], [-6.258, -6.266, 7.383], [-6.262, -2.084, 7.387], [-10.436, -10.428, 7.382], [-6.26, -10.429, 7.386], [-2.082, 0.008, 8.858], [-6.251, -8.347, 8.863], [-6.269, 0.009, 8.852], [-10.438, -8.345, 8.856], [-6.263, -4.178, 8.847], [-2.093, -4.174, 8.851], [-4.179, 0.005, 10.33], [0.001, 0.015, 10.354], [-4.165, -8.352, 10.36], [-8.351, -4.173, 10.324], [-8.348, -8.352, 10.338], [-4.18, -4.178, 10.339], [-8.349, -2.09, 11.8], [-8.338, -10.438, 11.816], [-4.197, -2.079, 11.8], [-4.159, -10.429, 11.859], [-4.17, -6.259, 11.829], [-8.354, -6.258, 11.801], [-6.287, -6.229, 13.198], [-2.098, -2.095, 13.169], [-6.276, -10.441, 13.234], [-6.266, -2.112, 13.21], [-10.398, -10.477, 13.238], [-10.412, -6.223, 13.216], [-1.485, -0.071, 15.301], [-4.23, -9.866, 15.327], [-4.124, -6.864, 15.231], [-6.835, -8.288, 15.403], [-10.983, -12.5, 15.401], [-5.645, -4.243, 15.338], [-4.206, -1.434, 15.341], [-8.331, -10.912, 15.471], [-8.257, -2.666, 15.302], [-2.615, -4.048, 15.354], [-9.912, -8.392, 15.459], [-8.416, -5.667, 15.466], [-4.182, -11.572, 17.834], [-4.199, -3.13, 17.832], [-5.501, -6.488, 17.831], [-2.515, -5.624, 17.829], [-3.314, -8.549, 18.173], [-3.063, 0.162, 17.849], [-6.312, -9.448, 18.309], [-9.438, -10.446, 18.435], [-7.172, -3.998, 17.922], [-1.256, -2.296, 17.879], [-6.23, -0.985, 18.213], [-8.461, -7.313, 17.966], [-2.751, -3.19, 20.506], [-5.542, -3.104, 20.637], [-4.108, -5.938, 20.502], [-8.311, -3.118, 20.597], [-6.884, -5.818, 20.466], [-5.597, -8.157, 21.785], [-9.667, -5.862, 20.552], [-8.284, -8.561, 20.627], [-6.781, -10.829, 21.827], [-11.017, -8.09, 21.889], [-9.774, -10.72, 21.82], [-4.299, -0.41, 20.45], [-4.068, -10.424, 20.575], [-7.061, -0.696, 21.729], [-1.293, -0.465, 20.281], [-2.75, -1.187, 23.048], [-5.194, -1.612, 24.978], [-4.141, -3.874, 23.202], [-8.457, -1.51, 24.422], [-6.891, -3.774, 23.723], [-5.491, -6.211, 24.293], [-9.673, -3.89, 23.243], [-8.287, -6.475, 23.286], [-6.936, -8.773, 24.572], [-2.621, -6.108, 24.623], [-9.692, -8.824, 24.545], [-8.307, -11.481, 24.488], [-4.123, -8.84, 24.493], [-11.101, -11.567, 24.323], [-5.534, -11.425, 24.601]]}, "structure_relaxed_in_r2scan": {"lattice_angstrom": [[-8.349, 0.0, 0.0], [-4.174, -12.523, 0.0], [2.2, 4.952, 45.352]], "species": ["Cd", "Cd", "Cd", "Cd", "Cd", "Cd", "Cd", "Cd", "Cd", "Cd", "Cd", "Cd", "Cd", "Cd", "Cd", "Cd", "Cd", "Cd", "Cd", "Cd", "Cd", "Cd", "Cd", "Cd", "Cd", "Cd", "Cd", "Cd", "Cd", "Cd", "Cd", "P", "P", "P", "P", "P", "P", "In", "In", "In", "In", "In", "In", "P", "P", "P", "P", "P", "P", "In", "In", "In", "In", "In", "In", "P", "P", "P", "P", "P", "P", "In", "In", "In", "In", "In", "In", "P", "P", "P", "P", "P", "P", "In", "In", "In", "In", "In", "In", "P", "P", "P", "P", "P", "P", "In", "In", "In", "In", "In", "In", "P", "P", "P", "P", "P", "P", "In", "In", "In", "In", "In", "In", "P", "P", "P", "P", "P", "P", "In", "In", "In", "In", "In", "In", "P", "P", "P", "P", "P", "P", "In", "In", "In", "In", "In", "In", "P", "P", "P", "P", "P", "P", "Cd", "Cd", "Cd", "Cd", "Cd", "Cd", "Cd", "Cd", "Cd", "Cd", "Cd", "Cd", "Cd", "Cd", "Cd", "Cd", "Cd", "Cd", "Cd", "Cd", "Cd", "Cd", "Cd", "Cd", "Cd", "Cd", "Cd", "Cd", "Cd", "Cd", "Cd", "Cd", "Cd", "Cd", "Cd", "Cd", "Cd", "Cd", "Cd", "Cd", "Cd", "Cd", "Cd", "Cd", "Cd", "Cd", "Cd", "Cd", "Cd", "Cd", "Cd", "Cd", "Cd", "Cd", "Cd", "Cd", "Cd", "Cd", "Cd", "Cd"], "cartesian_positions_angstrom": [[-10.267, -8.014, -18.397], [-2.06, -4.753, -18.207], [-7.354, -8.441, -18.229], [-7.603, -4.247, -18.125], [-4.741, -7.925, -19.379], [-11.85, -10.476, -17.971], [-4.799, -3.946, -17.951], [-3.556, -1.258, -18.027], [-9.077, -10.872, -18.153], [-0.786, -1.693, -18.058], [-6.206, -11.245, -17.976], [-6.394, -0.959, -18.004], [-3.96, -6.582, -16.664], [-8.675, -6.429, -16.383], [-6.27, -7.785, -15.266], [-6.222, -4.798, -15.497], [-7.825, -10.416, -15.324], [-4.805, -10.452, -15.261], [-10.45, -11.916, -15.352], [-7.777, -2.046, -15.365], [-4.757, -2.084, -15.365], [-2.121, -0.547, -15.374], [-10.515, -8.884, -15.363], [-2.057, -3.552, -15.253], [-2.177, -6.194, -13.999], [-8.388, -8.392, -13.218], [-8.124, -4.156, -13.285], [-4.3, -8.401, -13.176], [-4.405, -4.13, -13.26], [-0.043, -0.019, -13.197], [-4.194, -0.024, -13.215], [-4.148, -6.246, -11.881], [-8.368, -6.254, -11.888], [-8.349, -10.466, -11.81], [-8.327, -2.108, -11.821], [-4.184, -10.471, -11.784], [-4.188, -2.094, -11.804], [-2.079, -2.104, -10.367], [-10.431, -10.453, -10.338], [-6.275, -6.269, -10.361], [-6.275, -10.467, -10.326], [-10.424, -6.249, -10.32], [-6.262, -2.063, -10.327], [-6.26, -8.352, -8.876], [-6.26, -4.182, -8.877], [-2.084, -4.17, -8.854], [-10.434, -8.351, -8.87], [-10.437, -12.519, -8.832], [-2.088, -0.028, -8.853], [-8.348, -8.346, -7.389], [-8.342, -4.181, -7.386], [-4.173, -8.346, -7.39], [-4.178, -4.182, -7.387], [-4.17, -0.007, -7.377], [-0.007, -0.003, -7.377], [-8.348, -6.265, -5.904], [-8.347, -2.094, -5.904], [-4.174, -6.265, -5.905], [-4.176, -2.097, -5.904], [-8.346, -10.435, -5.908], [-4.176, -10.433, -5.907], [-6.262, -10.436, -4.428], [-6.262, -6.262, -4.428], [-10.436, -10.436, -4.428], [-2.087, -6.262, -4.428], [-2.087, -2.087, -4.428], [-6.262, -2.087, -4.428], [-6.262, -8.349, -2.952], [-6.262, -4.174, -2.952], [-10.436, -8.349, -2.952], [-2.087, -4.174, -2.952], [-6.262, -12.524, -2.952], [-10.436, -12.524, -2.952], [0.0, 0.0, -1.476], [-4.174, -8.349, -1.476], [-4.174, 0.0, -1.476], [-8.349, -8.349, -1.476], [-8.349, -4.174, -1.476], [-4.174, -4.174, -1.476], [-4.174, -10.436, 0.0], [-4.174, -6.262, 0.0], [-8.349, -10.436, 0.0], [-8.349, -6.262, 0.0], [-8.349, -2.087, 0.0], [-4.174, -2.087, 0.0], [-6.262, -2.087, 1.476], [-10.436, -10.436, 1.476], [-2.087, -2.087, 1.476], [-6.262, -10.436, 1.476], [-6.262, -6.262, 1.476], [-2.087, -6.262, 1.476], [-10.436, -12.524, 2.952], [-10.436, -8.349, 2.952], [-6.262, -12.524, 2.952], [-6.262, -8.349, 2.952], [-6.262, -4.174, 2.952], [-2.087, -4.174, 2.952], [-4.174, -4.174, 4.428], [-4.174, 0.0, 4.428], [-8.349, -4.174, 4.428], [0.0, 0.0, 4.428], [-4.174, -8.349, 4.428], [-8.349, -8.349, 4.428], [-4.178, -2.086, 5.904], [-8.351, -10.438, 5.906], [-8.354, -2.089, 5.904], [-4.179, -10.437, 5.899], [-4.177, -6.263, 5.902], [-8.353, -6.264, 5.906], [-2.093, -6.266, 7.382], [-2.091, -2.086, 7.383], [-6.263, -6.273, 7.38], [-6.266, -2.088, 7.382], [-10.444, -10.44, 7.377], [-6.262, -10.444, 7.382], [-2.081, -0.003, 8.864], [-6.254, -8.361, 8.858], [-6.28, -0.0, 8.855], [-10.445, -8.357, 8.855], [-6.266, -4.182, 8.847], [-2.107, -4.178, 8.853], [-4.185, 0.004, 10.315], [-0.002, 0.003, 10.364], [-4.173, -8.368, 10.35], [-8.359, -4.173, 10.309], [-8.351, -8.364, 10.319], [-4.19, -4.178, 10.341], [-8.372, -2.11, 11.818], [-8.356, -10.446, 11.806], [-4.219, -2.078, 11.794], [-4.169, -10.437, 11.866], [-4.193, -6.275, 11.827], [-8.365, -6.263, 11.772], [-6.314, -6.313, 13.174], [-2.138, -2.096, 13.159], [-6.293, -10.467, 13.203], [-6.28, -2.11, 13.199], [-10.41, -10.485, 13.227], [-10.42, -6.335, 13.163], [-1.55, -0.095, 15.308], [-4.26, -9.899, 15.313], [-4.131, -6.914, 15.129], [-6.861, -8.315, 15.374], [-11.059, -12.532, 15.381], [-5.715, -4.283, 15.36], [-4.266, -1.469, 15.315], [-8.341, -10.974, 15.392], [-8.327, -2.729, 15.21], [-2.707, -4.107, 15.311], [-9.898, -8.43, 15.421], [-8.475, -5.722, 15.366], [-4.156, -11.559, 17.872], [-4.183, -3.084, 17.892], [-5.452, -6.443, 17.772], [-2.412, -5.494, 17.894], [-3.242, -8.519, 18.095], [-3.093, 0.15, 17.916], [-6.257, -9.401, 18.313], [-9.329, -10.349, 18.479], [-7.221, -3.99, 17.944], [-1.198, -2.174, 17.873], [-6.134, -0.89, 18.222], [-8.438, -7.285, 17.974], [-2.763, -3.143, 20.551], [-5.534, -3.101, 20.693], [-4.073, -6.004, 20.392], [-8.307, -3.069, 20.568], [-6.854, -5.793, 20.412], [-5.591, -8.029, 21.961], [-9.636, -5.816, 20.616], [-8.221, -8.49, 20.69], [-6.754, -10.775, 21.93], [-10.986, -7.992, 21.992], [-9.786, -10.644, 21.835], [-4.281, -0.403, 20.572], [-4.093, -10.261, 20.561], [-7.082, -0.625, 21.747], [-1.28, -0.385, 20.321], [-2.703, -1.23, 23.066], [-5.296, -1.649, 24.858], [-4.11, -4.001, 23.242], [-8.414, -1.564, 24.494], [-6.873, -3.842, 23.544], [-5.508, -6.213, 24.568], [-9.651, -3.96, 23.191], [-8.232, -6.533, 23.325], [-6.909, -8.848, 24.652], [-2.557, -6.139, 24.711], [-9.658, -8.873, 24.61], [-8.265, -11.532, 24.516], [-4.086, -8.835, 24.551], [-11.06, -11.582, 24.376], [-5.49, -11.452, 24.705]]}}], "notes_on_the_results": {"notes": ["in cells 1, 2 and 4 the two interfaces together are rich in the semiconductor's anions, as the search could choose among a face's endings and add atoms; a real contact with fewer to draw on could have another barrier", "the search could add or remove atoms at the chemical potentials given, as if from a reservoir, and the interface energy includes what that gained; had the two crystals been their only source, with pure elements left over, the same cells would give 0.59 J/m², or less if those elements reacted in turn", "in cells 1 and 4 the thin contact has sheared, changed its structure or lost its order, as most atoms in its middle have left its crystal's sites, and the interface energy includes what that gained"]}, "run_times": ["structure search with the learned potential PET-MAD, 4 runs (108 to 193 atoms): 526 to 1,078 s each on 16 vCPUs (AMD EPYC).", "r²SCAN relaxation in our DFT code, 3 runs (108 to 168 atoms): 487 to 1,911 s each on 16 vCPUs (AMD EPYC, Intel Xeon).", "r²SCAN single point in our DFT code (108 atoms): 1,013 s on 16 vCPUs (Intel Xeon).", "r²SCAN single point in our DFT code (143 atoms): 876 s on 16 vCPUs (Intel Xeon).", "r²SCAN single point in our DFT code, 2 runs (168 to 193 atoms): 120 to 268 s each on 60 vCPUs (AMD EPYC).", "r²SCAN relaxation in our DFT code (193 atoms): 595 s on 60 vCPUs (AMD EPYC)."]}